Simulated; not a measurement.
{"formula": "CuMnVS4", "space_group": "Imma", "property": "a calculation that gave no result", "of": {"calculation": "magnetocrystalline anisotropy", "settings": {"functional": "r2SCAN", "self-consistent": false}}, "method": {"name": "magnetocrystalline anisotropy, for the crystal as relaxed in r²SCAN", "program": "dft"}, "notes": ["The remaining notes are on the crystal's structure and ground state.", "Without a U, r²SCAN can turn an insulating sulfide or selenide with moments into a metal, as r²SCAN did GaV₄S₈ in our tests, though most such metals had no gap in HSE06 either.", "r²SCAN can give a metal moments that are too large, or that the real one lacks, and can choose the wrong order."], "structure": {"cell": {"a": 6.812, "b": 7.051, "c": 10}, "sites": [["Cu", "4e", 0, 0.25, 0.6289], ["Mn", "4a", 0, 0, 0], ["V", "4c", 0.25, 0.25, 0.25], ["S", "8h", 0, 0.011, 0.241], ["S", "8i", 0.2371, 0.25, 0.0073]], "relaxed_in": "r²SCAN", "starting_structure": "a calculated one from the Alexandria database"}, "ground_state": {"method": "r²SCAN", "program": "dft", "energy_above_hull_meV_per_atom": 0, "magnetic_order": "ferromagnetic"}, "notes_on_the_results": {"notes": ["The anisotropy is not settled, since the spins' response to spin–orbit coupling comes out unstable. An unstable response may be the method's fault, or the calculated collinear order may be no minimum."]}, "run_times": {"this_calculation": ["r²SCAN single point with force-theorem magnetic anisotropy, stopped by an error, 3 runs (14 atoms, 6×6×6 k-mesh, spin-polarised): 37 s to 2.0 min each on 16 vCPUs (AMD EPYC), summing to 3.8 min."]}}